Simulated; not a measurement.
{"formula": "Ba3AlS4Br", "space_group": "Pnma", "property": "spin–orbit splittings at the band edges", "method": {"name": "r²SCAN with spin–orbit coupling", "program": "dft", "known_error": "In our tests on 11 semiconductors with no atom heavier than tellurium, r²SCAN's split-off energies were typically 5% under the measured ones (in Carrier and Wei, arXiv:cond-mat/0403409), while its gaps are usually too narrow, and its spin splittings have had only one test against measurement (Sakano et al., arXiv:1205.3005)."}, "notes": ["The bands, and so the gap, were made self-consistent with spin–orbit coupling, with no atom moved.", "The crystal has an inversion, which with time reversal keeps every level twofold, so no band's spins are split.", "Coordinates of k are in the reciprocal axes of the conventional cell.", "The remaining notes are on the crystal's structure and ground state.", "The gap in r²SCAN+rVV10 is typically 20 to 30% too narrow, by our tests."], "values": {"r²SCAN_gap_without_the_coupling_eV": 3.56, "r²SCAN_gap_with_the_coupling_eV": 3.56, "valence_top_at": "zone-boundary point k = (0.5, 0, 0.5)", "conduction_bottom_at": "Γ", "valence_spin_splitting_meV": 0, "valence_spin_splitting_coefficient_α_eV_Å": 0, "conduction_spin_splitting_meV": 0, "conduction_spin_splitting_coefficient_α_eV_Å": 0}, "structure": {"cell": {"a": 12.35, "b": 9.621, "c": 8.473}, "sites": [["Ba", "4c", 0.0261, 0.25, 0.0864], ["Ba", "8d", 0.164, 0.0213, 0.5897], ["Al", "4c", 0.3945, 0.25, 0.8102], ["S", "4c", 0.2167, 0.25, 0.8621], ["S", "4c", 0.4915, 0.25, 0.0338], ["S", "8d", 0.0714, 0.5514, 0.1881], ["Br", "4c", 0.2673, 0.25, 0.33]], "relaxed_in": "r²SCAN+rVV10", "starting_structure": "a measured one from the Crystallography Open Database"}, "ground_state": {"method": "r²SCAN+rVV10", "program": "dft", "energy_above_hull_meV_per_atom": 0, "magnetic_order": "none"}, "notes_on_the_results": {"notes": ["Without the coupling, neither edge is a threefold level that lies clear of the other bands, so no split-off energy is given."]}, "run_times": {"this_property": ["r²SCAN single point (36 atoms, 12 k-points): 23 s on 4 vCPUs (AMD EPYC).", "r²SCAN single point (36 atoms, 54 k-points): 16 s on 16 vCPUs (AMD EPYC).", "r²SCAN single point with band energies, 3 runs (36 atoms, 12 k-points): from 11 s (bands at 7 k-points) to 31 s (bands at 48 k-points) on 16 vCPUs (AMD EPYC), summing to 64 s.", "r²SCAN+SOC single point with band energies (36 atoms, 12 k-points, with a search for the band edges over many further k-points): 67 s on 16 vCPUs (AMD EPYC).", "Together these used 41 vCPU-minutes."]}}